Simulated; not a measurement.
{"formula": "CrBr3", "space_group": "R-3", "property": "the electronic and static permittivities, Born charges and optical vibrations at Γ", "method": {"name": "the dielectric response, starting from the crystal as relaxed in PBEsol", "program": "our DFT code", "run_in": "PBEsol", "as_run": ["Our DFT code calculated the response to a field and the vibrations at Γ by perturbation theory in PBEsol, for the relaxed crystal, in its magnetic order."], "by_quantity": ["birefringence: PBEsol, of the electrons alone, at long wavelengths; in size", "refractive index: PBEsol, of the electrons alone, at long wavelengths"], "in_general": "Perturbation theory gives the electronic permittivity and, except in most magnets, the Born charges. Where it can't take the ground state's functional, another stands in. Harmonic vibrations give the ions' part. Against measurements, r²SCAN's electronic permittivity was typically 5% off (HSE06's 2%), at worst 31% high or 66% low, and the top frequency 3%. Across 120 crystals, r²SCAN's static permittivity was typically 4% off below 20, and 21% above. Our DFT code gives the electrons' response and force constants. A repeat uses VASP. Our own scripts take slopes where runs give only forces or Berry phases, impose symmetry and sum rules, find the modes, and apply Gonze and Lee's formulas.", "caveats": ["In our tests r²SCAN's ε∞ was 7% above measurement in GaAs, but 29% in Cu₂O, whose band edge has d states.", "It is sometimes given in P3, a subgroup of this structure's R-3."]}, "notes": ["Our DFT code calculated the response to a field and the vibrations at Γ by perturbation theory in PBEsol, for the relaxed crystal, in its magnetic order."], "caution": "Some of these results are doubtful; see the notes after them.", "structure": {"cell": {"a": 6.289, "c": 18.964}, "sites": [["Cr", "6c", 0, 0, 0.1665], ["Br", "18f", -0.0215, 0.3123, 0.0919]], "relaxed_in": "PBEsol", "starting_structure": "a measured one from the Crystallography Open Database"}, "values": {"electronic_permittivity": 5.32, "static_permittivity": 6.4, "refractive_index": 2.306, "birefringence": 0.454, "lowest_optical_vibration_at_Γ_in_cm⁻¹": 67, "highest_vibration_at_Γ_without_the_longitudinal_shift_in_cm⁻¹": 302, "highest_vibration_at_Γ_with_the_longitudinal_shift_in_cm⁻¹": 307}, "notes_on_the_results": {"notes": ["Electronic permittivity ε∞, with the ions held: 5.99 in the plane of a and b and 3.97 along c, with a mean of 5.32. Well below the gap and above the vibrations, the mean gives a refractive index of 2.306, and the birefringence is 0.454, with the lower index for a field along c. In PBEsol, whose gaps are usually too narrow, the least direct gap is only 1.46 eV, so the index and the figures that follow from it may be too large. In our tests r²SCAN's ε∞ was 7% above measurement in GaAs, but 29% in Cu₂O, whose band edge has d states.", "Born charges in e, as means over directions: Cr +2.25 (principal values +1.10, +2.82 and +2.82), Br −0.75 (principal values −1.52, −0.70 and −0.03).", "Static permittivity, with the ions free and the cell held: 7.47 in the plane of a and b and 4.16 along c, with a mean of 6.37. Of the 1.05 that the ions add to the mean, 0.93 comes from the vibration at 254 cm⁻¹ (kinetic energy 78% Cr and 22% Br). The polar vibrations' mean frequency, weighted by what each adds and taken over inverse squares, is 244 cm⁻¹. That leaves out those under 153 cm⁻¹, which together add only 0.01.", "Optical vibrations at Γ, without the longitudinal shift, in cm⁻¹: 67 (×2), 75*, 96, 104* (×2), 114, 136 (×2), 147 (×2), 153* (×2), 177, 178*, 238, 254* (×2), 276 (×2), 302*. Those marked * are infrared-active. The lowest one's kinetic energy is 100% Br, and the highest one's 79% Cr and 21% Br. With the field that a long polar wave brings, the highest frequency in any direction is 307 cm⁻¹."], "on_the_method": {"caveats": ["In PBEsol, whose gaps are usually too narrow, the least direct gap is only 1.46 eV, so the index and the figures that follow from it may be too large."]}}, "run_times": {"this_calculation": ["Our DFT code, PBEsol DFPT Γ-point phonons, permittivity and Born charges with their ground state (8 atoms, 100 k-points, 144-point k-mesh for the field's response in a reduced basis, 600-point k-mesh for the sum of the electric susceptibility, spin-polarised): 71 s on 16 vCPUs (AMD EPYC)."]}}